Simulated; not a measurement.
{"formula": "YMg", "space_group": "Pm-3m", "property": "relaxed structure and ground state", "method": {"name": "LAK", "program": "VASP 6.6.1", "in_general": "The crystal is relaxed with density functional theory in VASP, a plane-wave PAW code, using LAK, a meta-GGA functional, with spin. DFT starts from a learned potential's guess (PET-MAD or PET-OMat) where that lies near the starting structure, and from the starting structure too where the guess goes far. A few collinear magnetic orders are tried wherever a moment survives, and the relaxation keeps the starting symmetry unless such an order lowers it. All this is at 0 K, for perfectly ordered crystals, without zero-point energy, spin–orbit coupling, a Hubbard U or long-range dispersion forces. VASP gives the energies, forces and stresses, and our own optimiser moves the atoms and the cell, with the stress corrected for the finite cutoff."}, "structure": {"cell": {"a": 3.842}, "sites": [["Y", "1a", 0, 0, 0], ["Mg", "1b", 0.5, 0.5, 0.5]], "relaxed_in": "LAK", "starting_structure": "a measured one from the Crystallography Open Database", "before_relaxation": {"space_group": "Pm-3m", "cell": {"a": 3.797}, "sites": [["Y", "1a", 0, 0, 0], ["Mg", "1b", 0.5, 0.5, 0.5]]}}, "values": {"volume_Å3_per_atom": 28.36, "density_g_per_cm3": 3.31, "formation_energy_eV_per_atom": -0.128, "band_gap_eV": 0.0, "magnetic_order": "none"}, "measured": ["Measured at an unlisted temperature: a = 3.797 Å (Zanicchi et al., Journal of the Less-Common Metals 142, L31, 1988; COD 1539461). The relaxed volume is 3.6% larger."], "notes_on_the_results": {"notes": ["Relaxed YMg: space group Pm-3m, 2 atoms in the primitive cell, 28.36 Å³ per atom, 3.31 g/cm³", "Neighbours: Y has 8 Mg at 3.33 Å and 6 Y at 3.84 Å. Mg has 8 Y at 3.33 Å [cube]. The shortest Mg–Mg distance is 3.84 Å.", "Formation energy: −0.128 eV per atom, from hcp Y (space group P6_3/mmc, ferromagnetic in LAK, unlike the real metal) and hcp Mg (space group P6_3/mmc).", "Magnetism: no moments. No lower state came from starting with parallel spins.", "Band gap (LAK): none, so it is a metal. The density of states at the Fermi level, averaged over about 0.1 eV, is 1.09 per eV per atom."]}, "run_times": {"this_calculation": ["VASP, LAK single point, 3 runs (2 atoms, light settings): from 36 s (686 k-points) to 61 s (686 k-points, spin-polarised) on 4 vCPUs, summing to 2.2 min.", "The learned potential PET-OMat, finite-difference Hessian to precondition DFT's relaxation, 2 runs (2 atoms): 4 to 5 s each on 4 vCPUs (AMD EPYC).", "VASP, LAK relaxation, 2 runs (2 atoms): 81 s (864 k-points, 2 steps) and 2.0 min (2,048 k-points, 3 steps) on 4 vCPUs.", "VASP, LAK single point with band energies (2 atoms, 686 k-points, bands at 85 k-points): 80 s on 4 vCPUs (AMD EPYC).", "Together these used 28 vCPU-minutes."]}}